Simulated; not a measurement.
{"formula": "BaAg6Al4", "space_group": "P-6m2", "property": "orbital make-up of the electronic states", "method": {"name": "r²SCAN, with Löwdin's projections of the states", "program": "our DFT code", "known_error": "In our tests on 61 crystals, our DFT code and VASP agreed within 0.05 eV on a centre and 1 point on a share nine times in ten, but another choice of orbitals often changes a share by 10 to 60% of itself, and typically moves a centre by 0.1 eV, or by 0.3 for an early metal's d and 0.7 for a metal's p."}, "notes": ["Our DFT code projects the states on free atoms' orbitals, made orthogonal by Löwdin's method, and our own script averages over energy, so counts and shares are approximate.", "A shell's centre is the mean energy of the middle 80% of its filled states, over all its element's atoms, and its marks are the means around their 10% and 90% points. Its count includes its share of the bonds, so a formally empty shell has one too.", "Energies are from the Fermi level, and states are counted down to −12 eV, or −17 for Ba 5p and Al 3p. A shell may have gaps between its marks, so its centre is a mean and needn't be a level. Weight in a distant band can pull a mark far out, and the centre too.", "Densities of states are of both spins, and are converged to about 5%, except beside narrow peaks and in dips. Those at the Fermi level are averaged over about 0.1 eV, so beside a steep edge they take in its tail.", "The rest of the states lies in shells that aren't named, such as most elements' outer s, or in no orbital, as between the atoms. Most metals' empty p shells aren't projected on, so their neighbours' counts and shares take in part of that weight.", "The empty d shell of Ba is projected on for the shares, and not for the counts.", "The d shell of Ba is wide enough to take in part of the neighbours' states, so its weight at the Fermi level can be too high.", "These states are calculated without spin–orbit coupling, which would split Ba 5p."], "structure": {"cell": {"a": 7.513, "c": 4.435}, "sites": [["Ba", "1a", 0, 0, 0], ["Ag", "3j", 0.5353, 0.4647, 0], ["Ag", "3k", 0.2059, 0.7941, 0.5], ["Al", "1c", "1/3", "2/3", 0], ["Al", "3k", 0.7923, 0.2077, 0.5]], "relaxed_in": "r²SCAN", "starting_structure": "a calculated one from the Alexandria database"}, "values": {"filled_shells": {"Ba 5p": {"electrons_per_atom": 6.0, "centre_eV": -13.3, "lower_mark_eV": -13.4, "upper_mark_eV": -12.3}, "Ag 4d": {"electrons_per_atom": 9.8, "centre_eV": -5.31, "lower_mark_eV": -6.3, "upper_mark_eV": -4.3}, "Al 3p": {"electrons_per_atom": 2.6, "centre_eV": -2.98, "lower_mark_eV": -6.8, "upper_mark_eV": -0.4}}, "states_at_the_fermi_level_per_eV_per_atom": 0.42, "mean_states_per_eV_per_atom_in_ranges_from_the_fermi_level": {"−1.5 to 0 eV": 0.39, "−0.3 to 0 eV": 0.4, "0 to 0.3 eV": 0.4, "0 to 1.5 eV": 0.3}, "shares_at_the_fermi_level_percent": {"Al 3p": 49, "Ba 5d": 20, "Ag 4d": 10, "the rest": 21}, "states_at_the_fermi_level_per_eV_per_atom_of_its_element": {"Ba 5d": 0.92, "Ag 4d": 0.075, "Al 3p": 0.57}}, "ground_state": {"method": "r²SCAN", "program": "our DFT code", "energy_above_hull_meV_per_atom": 73, "magnetic_order": "none"}, "notes_on_the_results": {"notes": ["Within 1.5 eV of the Fermi level the density of states, per eV and atom and averaged over about 0.1 eV, is highest (0.42) at the Fermi level. Within 1.5 eV of the Fermi level it is lowest (0.22) at +0.90 eV."]}, "run_times": {"this_property": ["Our DFT code, r²SCAN single point with density of states, 2 runs (11 atoms, 288 k-points, 1,500-point k-mesh for the density of states): 21 to 29 s each on 16 vCPUs (AMD EPYC).", "Of these, the runs added for the analysis of the shells (methods run: r²SCAN) used 5.6 vCPU-minutes.", "Of these, the runs added for the analysis of the Fermi level (methods run: r²SCAN) used 7.7 vCPU-minutes.", "A calculation may also rest on runs that weren't added for it."]}}